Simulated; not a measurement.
{"formula": "TiRhGa2", "space_group": "Cmcm", "property": "relaxed structure and formation energy", "method": {"name": "r²SCAN", "program": "dft", "known_error": "On alloys and other crystals with few anions or none in our tests, it missed measured formation enthalpies by 0.05 eV per atom and volumes by 1.5% on average. Its competing phases and elements may have used any of our builds. Put on one zero, their energies agreed within 0.13 meV per atom in nine of ten, but about one magnetic run in fifty ended in another state."}, "notes": ["A learned potential took the relaxation's first steps, and DFT finished it. No distortion of lower symmetry was looked for, except any that an order of spins or orbitals brings, so the crystal may be unstable against one.", "The hull is built from a list of measured and predicted phases of these elements, in the same method. Most of those were relaxed by a learned potential and then loosely by DFT, which in a few left the potential's cell as it was.", "In our tests the cohesive energies of 22 transition metals missed by 0.4 eV per atom on average, and a compound carries its elements' errors in proportion.", "The states at the Fermi level are averaged over about 0.1 eV.", "The formation energy is relative to ω-Ti (lower in r²SCAN than its usual form), fcc Rh and α-Ga.", "Our list of phases has no other structure of this formula, so none was compared."], "values": {"formation_energy_eV_per_atom": -0.602, "energy_above_hull_meV_per_atom": 111, "cohesive_energy_eV_per_atom": 4.55, "band_gap_eV": 0.0, "states_at_fermi_level_per_eV_per_atom": 0.48, "unenhanced_sommerfeld_coefficient_mJ_per_K2_per_mol_of_atoms": 1.14, "density_g_per_cm3": 7.87, "volume_Å3_per_atom": 15.31, "magnetic_order": "none", "dimensions_of_bonding": 3, "is_polar": false, "nearest_neighbours_Å": {"Rh–Ga": 2.47, "Ti–Rh": 2.63}, "neighbours": {"Ti": "5 Rh (1 at 2.63, 2 at 2.96 and 2 at 3.32 Å), 10 Ga (4 at 2.80, 2 at 3.06 and 4 at 3.14 Å) and 2 Ti at 3.47 Å", "Rh": "6 Ga (2 at 2.47 and 4 at 2.52 Å) and 5 Ti (1 at 2.63, 2 at 2.96 and 2 at 3.32 Å)", "Ga": "3 Rh (1 at 2.47 and 2 at 2.52 Å), 2 Ga at 2.51 and 2.59 Å and 5 Ti (2 at 2.80, 1 at 3.06 and 2 at 3.14 Å) [2 more Ga at 3.13 Å]"}, "shortest_distances_of_other_pairs_Å": {"Rh–Rh": 3.87}, "lowest_mixture_of_other_formulas": [{"formula": "Ti8Rh7Ga15", "space_group": "Imm2", "share_of_atoms": 0.909, "formation_energy_eV_per_atom": -0.71, "structure_is_by_analogy": true}, {"formula": "Rh3Ga5", "space_group": "P-1", "share_of_atoms": 0.061, "formation_energy_eV_per_atom": -0.633, "structure_is_from": "the Materials Project"}, {"formula": "Rh2TiGa", "space_group": "I4/mmm", "share_of_atoms": 0.03, "formation_energy_eV_per_atom": -0.951, "structure_is_from": "OQMD"}], "energy_above_that_mixture_meV_per_atom": 111}, "structure": {"cell": {"a": 4.121, "b": 9.514, "c": 6.249}, "sites": [["Ti", "4c", 0, 0.0795, 0.25], ["Rh", "4c", 0, 0.8027, 0.25], ["Ga", "8f", 0, 0.3709, 0.043]], "relaxed_in": "r²SCAN", "before_relaxation": {"source": "a calculated one from the Alexandria database", "space_group": "Cmcm", "cell": {"a": 4.168, "b": 9.582, "c": 6.287}, "sites": [["Ti", "4c", 0, 0.0804, 0.25], ["Rh", "4c", 0, 0.8045, 0.25], ["Ga", "8f", 0, 0.371, 0.0421]]}}, "notes_on_the_results": {"notes": ["No lower state came from starting with parallel or opposed spins."]}, "run_times": {"relaxation_and_ground_state": ["The learned potential PET-MAD, first guess at the structure, which DFT may not use (8 atoms): 17 s on 4 vCPUs (AMD EPYC).", "r²SCAN single point, 8 runs (8 atoms): from 10 s (300 k-points, light settings) to 38 s (300 k-points, spin-polarised, light settings) on 4 vCPUs (Intel Xeon), summing to 2.8 min.", "r²SCAN single point, 4 runs (16 atoms, spin-polarised, light settings): from 16 s (150 k-points) to 21 s (144 k-points) on 16 vCPUs (Intel Xeon), summing to 74 s.", "r²SCAN relaxation, 2 runs (8 atoms): 11 s (288 k-points, 6 steps) and 13 s (800 k-points, 5 steps) on 16 vCPUs (Intel Xeon).", "r²SCAN single point with band energies (8 atoms, 384 k-points, bands at 330 k-points): 15 s on 16 vCPUs (Intel Xeon).", "Together these used 43 vCPU-minutes."]}}